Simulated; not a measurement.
{"formula": "Fe2Co3Ge", "space_group": "P-3m1", "property": "surface energy and work function", "of": {"face": "(1 0 -1 0)", "termination": "half a plane of CoGe, with FeCo at 1.16 Å beneath it as cut"}, "method": {"name": "r²SCAN on a slab", "program": "dft", "known_error": "In our r²SCAN tests on four faces of Fe and Ni, work functions were 0.25 to 1.0 eV too low, and Fe's mean surface energy matched measurement; other magnets' are untested."}, "notes": ["The slab was started in the crystal's magnetic order, and no other was tried at the face.", "The surface stress is rough: in our test on one face of a metal, it went from 0.8 to 1.9 N/m with the mesh and the thickness.", "The moments are sizes, for each element's outermost atoms, however deep those lie. Each is within a sphere whose radius is about 0.4 of its atom's shortest bond, so a change in that bond at the face changes the value by that alone.", "The cut leaves half of one plane on each side, and a face that ends in a whole plane can have very different values.", "The cut breaks 25.0 Fe–Co (2.45 to 2.47 Å), 20.0 Co–Co (2.83 to 2.89 Å), 15.0 Co–Ge (2.48 Å), 15.0 Fe–Ge (2.85 Å) and 5.0 Fe–Fe (2.86 Å) bonds per nm², for the two new faces together.", "The slab is bare and stoichiometric. A learned potential (PET-OMat) chose its cut and starting positions, from which r²SCAN relaxed it. A reconstruction may have been missed, and no other thickness was tried.", "The remaining notes are on the crystal's structure and ground state.", "r²SCAN puts the magnetic metals Cr, Fe and Co too low in energy beside many of their compounds, so one that has been made can seem unstable, most of all where that element is among its competing phases.", "r²SCAN can give a metal moments that are too large, or that the real one lacks, and can choose the wrong order."], "structure": {"cell": {"a": 4.026, "c": 4.959}, "sites": [["Fe", "2d", "1/3", "2/3", 0.1686], ["Co", "1a", 0, 0, 0], ["Co", "2d", "1/3", "2/3", 0.673], ["Ge", "1b", 0, 0, 0.5]], "relaxed_in": "r²SCAN", "starting_structure": "a calculated one from the Alexandria database", "slab": {"atoms": 36, "thickness_A": 10.5, "surface_cell": {"a": 4.96, "b": 8.05, "gamma": 90.0}}}, "values": {"surface_energy_J_per_m2": 2.44, "work_function_eV": 4.7, "tensile_surface_stress_averaged_over_directions_N_per_m": 3.1, "outer_atoms_move_out_from_slab_middle_A": {"Co": -0.2, "Ge": -0.04}, "moment_within_spheres_of_topmost_atoms_μB": {"Co": 1.88, "Fe": 3.14}, "their_moment_within_spheres_in_the_crystal_μB": {"Co": 1.78, "Fe": 3.14}}, "ground_state": {"method": "r²SCAN", "program": "dft", "energy_above_hull_meV_per_atom": 5, "magnetic_order": "ferromagnetic"}, "notes_on_the_results": {"notes": ["Another cut of this face gives 2.43 J/m², as the mean of its two sides."]}, "run_times": {"this_property": ["The learned potential PET-OMat, first guess at the structure, which DFT may not use (6 atoms): 9 s on 4 vCPUs (AMD EPYC).", "The learned potential PET-OMat, screening and relaxations of candidate slabs, 3 runs (at most 96 atoms): from 21 s (1 face) to 2.3 min (14 faces) on 16 vCPUs (AMD EPYC), summing to 3.5 min.", "r²SCAN relaxation in a fixed cell, 5 runs (spin-polarised, cell with vacuum, 5 steps): from 22 s (18 atoms, 81 k-points) to 2.4 min (36 atoms, 40 k-points) on 16 vCPUs (AMD EPYC), summing to 6.7 min.", "r²SCAN single point, 10 runs (spin-polarised): from 17 s (6 atoms, 14×14×14 k-mesh) to 5.7 min (36 atoms, 77 k-points, cell with vacuum) on 16 vCPUs, summing to 20 min.", "Together these used 8.0 vCPU-hours.", "These runs were for 5 cuts of its faces together."]}}